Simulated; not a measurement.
{"fragment": "CH2CHCHCHO", "formula": "C4H5O", "face": "Ru(0001)", "about": "Part of a network of reactions for the thermal atomic layer deposition of Ru on itself. The slab was cut from the crystal at rev-vdW-DF2's lattice (a = 2.711, c = 4.276 Å), and is 6.4 Å thick, with its lowest 50% of atoms held. In rev-vdW-DF2's tests of this slab with Cl, CO and an adatom, a finer k-mesh than the energies' moved an energy of adsorption by up to 0.01 eV (0.5%), a wider cell (where the site was the same) by 0.01 eV (0.6%), and more held layers by 0.07 eV (3.3%), where the percentages are of those energies' mean size.", "method": "Plane-wave PAW DFT. rev-vdW-DF2 made the structures and vibrations, from starts that learned potentials proposed, and r²SCAN+rVV10, optB88-vdW and RPBE are single points on those structures. optB88-vdW is close kin to rev-vdW-DF2, so their agreement shows little, and RPBE has no dispersion, so it binds large fragments too weakly. A star marks what is adsorbed. Each fragment is alone in its cell on a clean face, where a film that grows is crowded and rough. Energies are electronic, with no zero-point energy unless they say so. The slab is Ru64, with its lowest 32 atoms held, in a cell of 1.02 nm² by 22.5 Å, with a dipole correction. Its k-mesh is 2×2 shifted for structures and 3×3 shifted for energies, which are extrapolated from a Gaussian smearing of 0.2 eV. Each energy had a search for lower electronic states. rev-vdW-DF2's also tested for a magnet, and the other methods have spin only where it found one. Free molecules and solids were relaxed in rev-vdW-DF2 too, in cells and meshes of their own, and each method has one cutoff for them and the slab. Atoms count as bonded within 1.22 times the sum of their covalent radii plus 0.1 Å, and hollows of different stacking aren't told apart. Wavenumbers are with the slab held still, so by the reduced mass the stretch of a bond to one of its atoms is too low, by up to about half where that atom is much the lighter.", "search": "The learned potential PET-MAD relaxed 112 starts, which were made by docking it at random sites. It then tried 96 changes to the lowest. Another learned potential relaxed 144 more starts. DFT relaxed 5 of the proposed structures.", "known_errors": ["Against 9 binding energies of H, O and small molecules on Ru, Rh and Ir, derived from measurements, the mean absolute error was 0.33 eV (29% of the mean size) in rev-vdW-DF2, 0.49 (43%) in r²SCAN+rVV10, 0.33 (29%) in optB88-vdW and 0.29 (25%) in RPBE. In rev-vdW-DF2, all of them were too strong. RPBE's error is mostly that of NH₃ and two alkanes, which it binds too weakly or not at all. In rev-vdW-DF2, 7 differences between them of over 0.2 eV (0.61 on average) were 25% off, and 100% had the right sign. So rev-vdW-DF2 missed our pass mark (0.2 eV and 25%, with differences under 50% off and 85% right in sign). Trends between faces are barely tested. No measured case had a halogen, a precursor or a large ligand, or was on Mo or a compound.", "A random 75 early fragments were searched again, about three times as hard and from another seed. In rev-vdW-DF2 that found a state over 0.1 eV lower (3% of a mean formation energy) in 6 of them, by at most 0.8 eV. The larger ones among them had had about 50 to 65 starts on PET-MAD, where later ones have 112."], "formation_energy_eV": {"reaction": "4 CH4(g) + H2O(g) → CH2CHCHCHO* + 6.5 H2(g)", "rev-vdW-DF2": 2.81, "r²SCAN+rVV10": 3.06, "optB88-vdW": 2.85, "RPBE": 4.79, "range": "1.98 eV, 59% of their mean size (0.25 eV without RPBE)", "signs": "agree"}, "in_rev-vdW-DF2": {"bonded": "C to 1 Ru (×4); O to 1 Ru", "bonds_to_the_slab_Å": {"C1–Ru(s)": [2.19], "C4–Ru(s)": [2.46], "C6–Ru(s)": [2.17], "C8–Ru(s)": [2.5], "O10–Ru(s)": [2.06]}, "own_bonds_Å": {"C1–C4": 1.43, "C4–C6": 1.45, "C6–C8": 1.44, "C8–O10": 1.31}, "bader_charge_e": -0.62, "bader_charges_e": {"C1": -0.13, "C4": -0.13, "C6": -0.12, "C8": 0.61, "O10": -1.05}, "work_function_eV": {"clean": 5.3, "with_it": 4.71}, "d_band_centre_of_the_bonded_atoms_when_clean_eV": -1.46, "largest_move_of_a_slab_atom_Å": 0.07, "wavenumbers_cm-1": "89 101 123 226 258 279 371 405 433 527 666 683 768 823 876 895 953 1012 1104 1163 1225 1242 1365 1391 1429 2697 2809 3004 3046 3082", "poses_and_their_eV_above_it_on_the_structures_mesh": [["C to 1 Ru (×4); O to 1 Ru", 0.0], ["C to 1 Ru (×4); O to 2 Ru", 0.06], ["C to 1 Ru (×2); C to 2 Ru; C to 3 Ru; H to 1 Ru; O to 1 Ru", 0.08], ["C to 1 Ru (×2); C to 3 Ru (×2); H to 1 Ru; O to 1 Ru", 0.11], ["C to 1 Ru (×3); C to 3 Ru; H to 1 Ru; O to 1 Ru", 0.11]], "structure_Å": "C1 0.00 0.00 2.24; H2 0.88 -0.48 2.69; H3 -0.96 -0.40 2.59; C4 0.07 1.41 2.01; H5 -0.90 1.98 2.08; C6 1.27 2.20 2.19; H7 2.14 1.74 2.65; C8 1.24 3.64 2.11; H9 2.19 4.17 2.38; O10 0.15 4.35 2.06; Ru(s) 0.10 -0.09 0.06; Ru(s) 1.50 2.27 0.03; Ru(s) 0.09 4.63 0.03"}, "run_times": ["a search for a fragment's poses with the learned potential PET-MAD (74 atoms): 689 s on 16 vCPUs (AMD EPYC).", "relaxations with a learned potential, and not DFT (74 atoms): 14 s on one shared H100.", "rev-vdW-DF2 relaxation of a slab, 6 runs (64 to 74 atoms): 29 to 146 s each on 16 vCPUs (AMD EPYC).", "rev-vdW-DF2 single point on a slab, with a search for lower electronic states, 4 runs (64 to 74 atoms): 16 to 408 s each on 16 vCPUs (AMD EPYC).", "r²SCAN+rVV10 single point on a slab, with a search for lower electronic states, 2 runs (64 to 74 atoms): 130 to 212 s each on 16 vCPUs (AMD EPYC).", "optB88-vdW single point on a slab, with a search for lower electronic states, 2 runs (64 to 74 atoms): 32 to 73 s each on 16 vCPUs (AMD EPYC).", "RPBE single point on a slab, with a search for lower electronic states, 2 runs (64 to 74 atoms): 24 to 62 s each on 16 vCPUs (AMD EPYC).", "rev-vdW-DF2 force constants of an adsorbate by finite differences in the DFT code, 2 runs (74 atoms): 578 to 855 s each on 16 vCPUs (AMD EPYC, Intel Xeon)."]}